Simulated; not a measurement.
{"formula": "Rb2UNpSe6", "space_group": "Fm-3m", "property": "relaxed structure and formation energy", "method": {"name": "r²SCAN+rVV10", "program": "dft", "known_error": "On compounds of Pa to Cm in our tests, with or without rVV10, it missed over 50 measured formation enthalpies by 0.07 to 0.08 eV per atom and 147 volumes by 2.2% on average."}, "notes": ["A learned potential took the relaxation's first steps, and DFT finished it. No distortion of lower symmetry was looked for, except any that an order of spins or orbitals brings, so the crystal may be unstable against one.", "The values with spin–orbit coupling rest on a further run, with no atom moved and the spins started along c. All the others leave it out. With Pa to Cm we haven't tested the coupling's effect on the formation energy against measurement, and it can differ much between functionals and between programs.", "The hull is built from a list of measured and predicted phases of these elements, in the same method. Most of those were relaxed by a learned potential and then loosely by DFT, which in a few left the potential's cell as it was.", "In our tests the cohesive energies of Th to Cm missed by up to 1 eV per atom.", "The formation energy is relative to bcc Rb, α-U, α-Np and trigonal Se.", "Our list of phases has no other structure of this formula, so none was compared.", "A partly filled 5f shell has several states in r²SCAN, and a calculation can end in one that is up to 0.1 eV per atom above the lowest, with another gap and another ranking of the magnetic orders.", "The moments on uranium and neptunium are the spins alone, without the orbital moment, which opposes the spin and is usually as large or larger. The real moments on uranium and neptunium, and their order, may be quite different, or they may vanish.", "Uranium and neptunium have no stable isotopes, so this crystal is radioactive.", "With spin–orbit coupling a gap in r²SCAN+rVV10 is usually too narrow, so it needn't be nearer the real one than the gap without.", "r²SCAN+rVV10 can choose the wrong magnetic order, or give one to a crystal that really has none."], "caution": "Some of these results are doubtful; see the notes after them.", "structure": {"cell": {"a": 10.848}, "sites": [["Rb", "8c", 0.25, 0.25, 0.25], ["U", "4a", 0, 0, 0], ["Np", "4b", 0.5, 0.5, 0.5], ["Se", "24e", 0.2455, 0, 0]], "relaxed_in": "r²SCAN+rVV10", "before_relaxation": {"source": "a calculated one from the Alexandria database", "space_group": "Fm-3m", "cell": {"a": 10.935}, "sites": [["Rb", "8c", 0.25, 0.25, 0.25], ["U", "4a", 0, 0, 0], ["Np", "4b", 0.5, 0.5, 0.5], ["Se", "24e", 0.2478, 0, 0]]}}, "values": {"formation_energy_eV_per_atom": -1.388, "energy_above_hull_meV_per_atom": 79, "cohesive_energy_eV_per_atom": 4.27, "band_gap_eV": 0.19, "gap_is_direct": false, "least_direct_gap_eV": 0.25, "density_g_per_cm3": 5.83, "volume_Å3_per_atom": 31.92, "magnetic_order": "ferromagnetic", "kind_of_order_is_decided_in_this_method": false, "net_moment_μB_per_formula_unit": 3.0, "formation_energy_with_spin_orbit_eV_per_atom": -1.403, "band_gap_with_spin_orbit_eV": 0.0, "dimensions_of_bonding": 3, "is_polar": false, "nearest_neighbours_Å": {"U–Se": 2.66, "Np–Se": 2.76, "Rb–Se": 3.84}, "neighbours": {"Rb": "12 Se at 3.84 Å [RbSe₁₂ cuboctahedron]", "U": "6 Se at 2.66 Å [USe₆ octahedron]", "Np": "6 Se at 2.76 Å [NpSe₆ octahedron]", "Se": "1 U at 2.66 Å, 1 Np at 2.76 Å and 4 Rb at 3.84 Å"}, "lowest_mixture_of_other_formulas": [{"formula": "RbU2Se6", "space_group": "Immm", "share_of_atoms": 0.45, "formation_energy_eV_per_atom": -1.368, "structure_is_by_analogy": true}, {"formula": "Rb2NpSe3", "space_group": "C2/m", "share_of_atoms": 0.4, "formation_energy_eV_per_atom": -1.604, "structure_is_from": "Alexandria"}, {"formula": "RbNp2Se6", "space_group": "Immm", "share_of_atoms": 0.15, "formation_energy_eV_per_atom": -1.401, "structure_is_by_analogy": true}], "energy_above_that_mixture_meV_per_atom": 79}, "notes_on_the_results": {"notes": ["Through its 6 Se, U shares corners with 6 Np. Through its 6 Se, Np shares corners with 6 U. That count leaves out Rb.", "The magnetic order is undecided, since the orders that were compared may have ended in different structures or states.", "The band gap is indirect, from Γ to a point near k = (0.73, 0.73, 0.02). Both edges of the gap belong to the majority spin. The least direct gap within one spin lies at X. r²SCAN puts the filled 5f levels of uranium and neptunium too high and the empty ones too low, so the real gap may be much wider than r²SCAN's. Here k is in the reciprocal axes of the conventional cell.", "With spin–orbit coupling it has no gap, as the valence and conduction bands, of both spins together, touch."]}, "run_times": {"relaxation_and_ground_state": ["The learned potential PET-OMat, first guess at the structure, which DFT may not use (10 atoms): 9 s on 4 vCPUs (AMD EPYC).", "r²SCAN+rVV10 single point, 5 runs (10 atoms): from 9 s (4×4×4 k-mesh, light settings) to 69 s (3×3×3 k-mesh, spin-polarised) on 4 vCPUs, summing to 2.8 min.", "r²SCAN+rVV10 single point, 5 runs (spin-polarised): from 27 s (20 atoms, 32 k-points, light settings) to 6.1 min (20 atoms, 64 k-points) on 16 vCPUs, summing to 9.6 min.", "r²SCAN+rVV10 relaxation, 2 runs (spin-polarised): 70 s (10 atoms, 4×4×4 k-mesh, 5 steps) and 3.1 min (20 atoms, 64 k-points, 4 steps) on 16 vCPUs (Intel Xeon).", "r²SCAN+rVV10 single point with band energies, 2 runs (10 atoms, 128 k-points, bands at 33 k-points, spin-polarised): 43 to 48 s each on 16 vCPUs (Intel Xeon).", "r²SCAN+rVV10 single point with band energies (10 atoms, 4×4×4 k-mesh, bands at 11 k-points, spin-polarised): 98 s on 4 vCPUs (Intel Xeon).", "r²SCAN+rVV10+SOC single point with band energies (10 atoms, 4×4×4 k-mesh, bands at 11 k-points): 97 s on 16 vCPUs (AMD EPYC).", "Together these used 4.8 vCPU-hours."]}}